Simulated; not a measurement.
{"formula": "Ca2Ag3AlSn4", "space_group": "P-4m2", "property": "orbital make-up of the electronic states", "method": {"name": "r²SCAN, with Löwdin's projections of the states", "program": "our DFT code", "known_error": "In our tests on 61 crystals, our DFT code and VASP agreed within 0.05 eV on a centre and 1 point on a share nine times in ten, but another choice of orbitals often changes a share by 10 to 60% of itself, and typically moves a centre by 0.1 eV, or by 0.3 for an early metal's d and 0.7 for a metal's p."}, "notes": ["Our DFT code projects the states on free atoms' orbitals, made orthogonal by Löwdin's method, and our own script averages over energy, so counts and shares are approximate.", "A shell's centre is the mean energy of the middle 80% of its filled states, over all its element's atoms, and its marks are the means around their 10% and 90% points. Its count includes its share of the bonds, so a formally empty shell has one too.", "Energies are from the Fermi level, and states are counted down to −12 eV, or −17 for Al 3p, Sn 5s and Sn 5p. A shell may have gaps between its marks, so its centre is a mean and needn't be a level. Weight in a distant band can pull a mark far out, and the centre too.", "Densities of states are of both spins, and are converged to about 5%, except beside narrow peaks and in dips. Those at the Fermi level are averaged over about 0.1 eV, so beside a steep edge they take in its tail.", "The rest of the states lies in shells that aren't named, such as most elements' outer s, or in no orbital, as between the atoms. Most metals' empty p shells aren't projected on, so their neighbours' counts and shares take in part of that weight.", "The empty d shell of Ca is projected on for the shares, and not for the counts.", "The d shell of Ca is wide enough to take in part of the neighbours' states, so its weight at the Fermi level can be too high.", "These states are calculated without spin–orbit coupling, which would split Sn 5p."], "values": {"filled_shells": {"Ag 4d": {"electrons_per_atom": 9.8, "centre_eV": -5.47, "lower_mark_eV": -6.1, "upper_mark_eV": -4.4}, "Al 3p": {"electrons_per_atom": 2.2, "centre_eV": -3.99, "lower_mark_eV": -8.6, "upper_mark_eV": -1.2}, "Sn 5s": {"electrons_per_atom": 1.5, "centre_eV": -7.62, "lower_mark_eV": -9.9, "upper_mark_eV": -2.6}, "Sn 5p": {"electrons_per_atom": 3.3, "centre_eV": -2.93, "lower_mark_eV": -6.5, "upper_mark_eV": -0.7}}, "states_at_the_fermi_level_per_eV_per_atom": 0.21, "mean_states_per_eV_per_atom_in_ranges_from_the_fermi_level": {"−1.5 to 0 eV": 0.37, "−0.3 to 0 eV": 0.24, "0 to 0.3 eV": 0.21, "0 to 1.5 eV": 0.32}, "shares_at_the_fermi_level_percent": {"Sn 5p": 58, "Ca 3d": 15, "Sn 5s": 9, "Ag 4d": 7, "Al 3p": 2, "the rest": 9}, "states_at_the_fermi_level_per_eV_per_atom_of_its_element": {"Ca 3d": 0.16, "Ag 4d": 0.046, "Al 3p": 0.045, "Sn 5s": 0.044, "Sn 5p": 0.3}}, "structure": {"cell": {"a": 4.43, "c": 12.303}, "sites": [["Ca", "2g", 0, 0.5, 0.2495], ["Ag", "1a", 0, 0, 0], ["Ag", "2g", 0, 0.5, 0.6458], ["Al", "1b", 0.5, 0.5, 0], ["Sn", "1c", 0.5, 0.5, 0.5], ["Sn", "1d", 0, 0, 0.5], ["Sn", "2g", 0, 0.5, 0.8621]], "relaxed_in": "r²SCAN", "starting_structure": "a calculated one from the Alexandria database"}, "ground_state": {"method": "r²SCAN", "program": "our DFT code", "energy_above_hull_meV_per_atom": 43, "magnetic_order": "none"}, "notes_on_the_results": {"notes": ["Within 1.5 eV of the Fermi level the density of states, per eV and atom and averaged over about 0.1 eV, is highest (0.71) at +1.35 eV. Within 1.5 eV of the Fermi level it is lowest (0.13) at +0.95 eV."]}, "run_times": {"this_property": ["Our DFT code, r²SCAN single point with density of states, 2 runs (10 atoms, 192 k-points, 1,350-point k-mesh for the density of states): 19 to 31 s each on 16 vCPUs (AMD EPYC).", "Of these, the runs added for the analysis of the shells (methods run: r²SCAN) used 8.3 vCPU-minutes.", "Of these, the runs added for the analysis of the Fermi level (methods run: r²SCAN) used 5.1 vCPU-minutes.", "A calculation may also rest on runs that weren't added for it."]}}